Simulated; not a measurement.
{"formula": "AgAu4Zn3", "space_group": "P4/mmm", "property": "relaxed structure and formation energy", "method": {"name": "r²SCAN", "program": "dft", "known_error": "On alloys and other crystals with few anions or none in our tests, it missed measured formation enthalpies by 0.05 eV per atom and volumes by 1.5% on average. Its competing phases and elements may have used any of our builds. Put on one zero, their energies agreed within 0.13 meV per atom in nine of ten, but about one magnetic run in fifty ended in another state."}, "notes": ["The values with spin–orbit coupling rest on a further run, with no atom moved. All the others leave it out.", "The hull is built from a list of measured and predicted phases of these elements, in the same method. Most of those were relaxed by a learned potential and then loosely by DFT, which in a few left the potential's cell as it was.", "In our tests the cohesive energies of 22 transition metals missed by 0.4 eV per atom on average, and a compound carries its elements' errors in proportion.", "The states at the Fermi level are averaged over about 0.1 eV.", "A label such as Zn1 counts that element's sites, in the structure's order.", "The formation energy is relative to fcc Ag, fcc Au and hcp Zn."], "values": {"formation_energy_eV_per_atom": -0.179, "energy_above_hull_meV_per_atom": 18, "cohesive_energy_eV_per_atom": 2.8, "band_gap_eV": 0.0, "states_at_fermi_level_per_eV_per_atom": 0.25, "unenhanced_sommerfeld_coefficient_mJ_per_K2_per_mol_of_atoms": 0.59, "density_g_per_cm3": 14.06, "volume_Å3_per_atom": 16.12, "magnetic_order": "none", "formation_energy_with_spin_orbit_eV_per_atom": -0.185, "band_gap_with_spin_orbit_eV": 0.0, "states_at_fermi_level_with_spin_orbit_per_eV_per_atom": 0.25, "dimensions_of_bonding": 3, "is_polar": false, "nearest_neighbours_Å": {"Au–Zn": 2.71, "Ag–Au": 2.84}, "neighbours": {"Ag": "8 Au at 2.84 Å and 4 Zn at 3.02 Å [cuboctahedron]", "Au": "6 Zn (4 at 2.71 and 2 at 2.84 Å), 2 Ag at 2.84 Å and 4 Au at 3.02 Å", "Zn1": "8 Au at 2.71 Å and 4 Zn at 3.02 Å [distorted cuboctahedron]", "Zn2": "8 Au at 2.84 Å and 4 Ag at 3.02 Å [cuboctahedron]", "Zn3": "8 Au at 2.71 Å and 4 Zn at 3.02 Å [distorted cuboctahedron]"}, "lowest_mixture_of_other_formulas": [{"formula": "AgAu2Zn", "space_group": "P4/mmm", "share_of_atoms": 0.5, "formation_energy_eV_per_atom": -0.162, "structure_is_by_analogy": true}, {"formula": "AuZn", "space_group": "P2_13", "share_of_atoms": 0.5, "formation_energy_eV_per_atom": -0.232, "structure_is_by_analogy": true}], "energy_above_that_mixture_meV_per_atom": 18}, "structure": {"cell": {"a": 4.267, "c": 7.083}, "sites": [["Ag", "1a", 0, 0, 0], ["Au", "4i", 0, 0.5, 0.2642], ["Zn", "1b", 0, 0, 0.5], ["Zn", "1c", 0.5, 0.5, 0], ["Zn", "1d", 0.5, 0.5, 0.5]], "relaxed_in": "r²SCAN", "before_relaxation": {"source": "a calculated one from the Alexandria database", "space_group": "P4/mmm", "cell": {"a": 4.429, "c": 6.801}, "sites": [["Ag", "1a", 0, 0, 0], ["Au", "4i", 0, 0.5, 0.2638], ["Zn", "1b", 0, 0, 0.5], ["Zn", "1c", 0.5, 0.5, 0], ["Zn", "1d", 0.5, 0.5, 0.5]]}}, "notes_on_the_results": {"notes": ["DFT reaches this structure both by itself and after a learned potential has taken the relaxation's first steps. No distortion of lower symmetry was looked for, except any that an order of spins or orbitals brings, so the crystal may be unstable against one.", "The AuZn in the mixture lies 10 meV per atom below a measured form, which is in space group Pm-3m (COD 1510322).", "Another structure of this formula, one from Alexandria in space group I4/mmm, lies 2 meV per atom below the crystal, which counts as a tie, and has nearly the same volume.", "No lower state came from starting with parallel spins."]}, "run_times": {"relaxation_and_ground_state": ["The learned potential PET-MAD, first guess at the structure, which DFT may not use (8 atoms): 9 s on 4 vCPUs (AMD EPYC).", "r²SCAN single point, 6 runs (8 atoms): from 8 s (294 k-points, light settings) to 15 s (294 k-points, spin-polarised, light settings) on 4 vCPUs (AMD EPYC), summing to 75 s.", "r²SCAN relaxation, 2 runs (8 atoms): 16 s (108 k-points, 6 steps) and 23 s (294 k-points, 5 steps) on 4 vCPUs (AMD EPYC).", "r²SCAN relaxation (8 atoms, 720 k-points, 8 steps): 15 s on 16 vCPUs (AMD EPYC).", "r²SCAN single point with band energies (8 atoms, 384 k-points, bands at 160 k-points): 23 s on 4 vCPUs (AMD EPYC).", "r²SCAN single point with density of states (8 atoms, 144 k-points, 1,152-point k-mesh for the density of states): 22 s on 4 vCPUs (AMD EPYC).", "r²SCAN+SOC single point with density of states (8 atoms, 144 k-points, 1,152-point k-mesh for the density of states): 17 s on 16 vCPUs (AMD EPYC).", "Together these used 20 vCPU-minutes."]}}